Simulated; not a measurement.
{"material": "amorphous In₈₇Ge₁₃ oxide", "family": "amorphous oxide semiconductors", "design": {"base": "In", "second": "Ge", "second_percent": 13, "third": null, "third_percent": 0, "fourth": null, "fourth_percent": 0}, "nominal_atomic_percent": {"Ge": 5.07, "In": 33.92, "O": 61.01}, "method": "One cell of this glass, which learned potentials quenched from the melt and DFT then relaxed. One cell's values scatter about the glass's. Springs kept the hot anions from pairing. So fast a quench leaves more disorder than a real glass has, and the composition may really crystallise or unmix. VASP then calculated the cells in r²SCAN+rVV10 at one k-point, without spin. A cell counts as relaxed if no force is over 0.15 eV/Å. A learned potential proposes how the ions follow a strain or a field, and directions in which it slides are pinned. That can leave one cell's modulus a fifth too high. The moduli are Voigt's averages, an upper bound. Neighbours are counted within 1.32 times the cation's usual distance to its three nearest anions, and their means are over the cations. The mean bond length averages each kind of bond's median. The formation energy is from the elements' crystals and molecules, whose runs had their own cutoff and k-meshes, with no correction. The electrons' responses are plain r²SCAN's. ε∞ is from our DFT code, by perturbation theory on a 3×3×3 mesh, with the cells as VASP had relaxed them. The ions' part of κ is VASP's, with Born charges from a finite field at one k-point. The spectrum is VASP's, of independent electrons on a 3×3×3 mesh, with the empty bands raised by HSE06's shift. Tauc's line is fitted where α is 30,000 to 200,000 per cm, and no gap is given where it ends well below the cells' lowest transitions. The index is at 633 nm, from our DFT code's ε∞, with that spectrum's dispersion.", "check_against_measurements": {"summary": "Against measurements on dense films and bulk glasses of oxides and oxynitrides, this method's mean error, and its root-mean-square error in a change, were: density 1% low and 5% (45 cases); Young's modulus 18% low and 21% (29 cases); index 1% high and 3% (34 cases); dielectric constant κ 3% low and 37% (76 cases); Tauc gap 13% low and 23% (31 cases, and 1 with no value). Over amorphous materials of all sorts, they were 1% high and 2% for 50 bond lengths, and 1% high and 13% for 53 coordination numbers. No formation energy or thermal conductivity was compared. Those cases had ε∞ from VASP's finite field at one k-point, so the index and κ with our DFT code's ε∞ haven't been compared with measurements.", "properties": {"density": {"bar": "met", "least_change_taken_as_resolved": "12%"}, "Young's modulus": {"bar": "missed, with an error in a change of 21% (23% among films), against a bar of 11% and 64% for predicting no change", "least_change_taken_as_resolved": "26%"}, "refractive index": {"bar": "missed, with an error in a change of 4.1% among films, against a bar of 3.5% and 19% for predicting no change", "least_change_taken_as_resolved": "7%"}, "dielectric constant κ": {"bar": "missed, with an error in a change of 37% (45% among films), against a bar of 15% and 90% for predicting no change", "least_change_taken_as_resolved": "57%"}, "mean bond length": {"bar": "missed, with an error in a change of 2.7% among films, against a bar of 2% and 22% for predicting no change", "least_change_taken_as_resolved": "4%"}, "mean coordination number": {"bar": "missed, with an error in a change of 13% (15% among films), against a bar of 10% and 69% for predicting no change", "least_change_taken_as_resolved": "17%"}}}, "atoms_in_the_cell": {"Ge": 5, "In": 34, "O": 61}, "density_g_per_cm3": 6.633, "youngs_modulus_gpa": 118.706, "mean_coordination": 5.564, "mean_bond_length_angstrom": 2.117, "formation_energy_ev_per_atom": -1.809, "static_dielectric_constant": 14.499, "refractive_index": 2.143, "bulk_modulus_gpa": 115.566, "shear_modulus_gpa": 44.666, "electronic_dielectric_constant": 4.327, "hse06_gap_between_levels_at_gamma_ev": 2.273, "failures": [], "structure_from_the_learned_potential": {"cubic_cell_side_angstrom": 10.971, "positions_angstrom": {"Ge": [[5.605, 0.371, 0.837], [9.091, 0.606, 5.074], [1.329, 8.644, 6.794], [10.374, 9.726, 2.71], [6.844, 7.533, 2.896]], "In": [[6.818, 7.808, 6.24], [0.978, 4.895, 5.145], [9.804, 7.71, 4.938], [1.344, 6.15, 0.442], [1.737, 3.909, 8.206], [2.707, 0.189, 2.427], [0.692, 2.214, 3.018], [4.14, 6.148, 9.567], [3.79, 2.221, 5.472], [0.9, 1.277, 10.11], [7.995, 2.375, 2.173], [7.182, 5.538, 8.477], [6.157, 10.8, 3.901], [2.149, 7.84, 3.774], [8.922, 0.122, 10.687], [6.681, 0.664, 7.152], [4.21, 8.012, 1.256], [3.559, 4.944, 3.109], [6.689, 2.673, 9.614], [6.245, 5.205, 0.983], [4.35, 5.73, 6.176], [9.288, 5.078, 2.745], [3.461, 3.058, 0.36], [9.285, 7.65, 0.223], [9.614, 9.588, 8.036], [9.642, 2.851, 7.286], [4.147, 9.468, 6.547], [1.548, 9.041, 9.841], [6.207, 8.815, 9.624], [6.71, 3.577, 5.136], [3.929, 0.826, 8.856], [10.375, 6.298, 8.052], [1.243, 0.966, 6.251], [9.645, 4.112, 10.51]], "O": [[5.406, 6.531, 2.639], [0.349, 7.951, 0.212], [0.306, 10.11, 6.731], [2.62, 2.471, 9.445], [10.281, 5.54, 0.983], [0.365, 1.955, 8.013], [2.693, 8.729, 7.914], [7.681, 3.673, 0.469], [5.171, 9.806, 0.183], [10.678, 10.492, 9.68], [3.249, 0.56, 6.817], [5.014, 1.633, 10.705], [2.98, 7.646, 10.512], [0.5, 0.063, 2.418], [6.555, 5.267, 6.466], [5.627, 7.077, 10.933], [8.278, 9.113, 9.794], [10.805, 4.594, 6.921], [2.071, 3.205, 6.21], [4.849, 7.646, 5.664], [7.985, 0.879, 3.708], [7.749, 7.372, 4.377], [5.31, 10.216, 8.284], [8.847, 6.257, 9.578], [10.567, 1.582, 5.049], [7.31, 0.758, 1.018], [9.884, 3.062, 2.513], [2.889, 4.935, 10.777], [0.242, 8.14, 8.375], [8.404, 3.762, 8.698], [9.576, 9.918, 4.323], [5.717, 1.556, 5.145], [6.302, 9.146, 2.619], [9.251, 9.564, 1.382], [0.592, 7.213, 6.033], [8.611, 10.834, 6.623], [6.158, 9.919, 5.786], [10.063, 2.038, 10.82], [4.86, 0.662, 2.399], [0.413, 4.983, 9.505], [3.237, 5.402, 7.862], [2.646, 6.594, 2.114], [4.631, 4.09, 4.835], [2.357, 9.171, 5.351], [2.722, 6.052, 4.795], [7.94, 6.705, 1.713], [3.198, 9.222, 2.57], [8.852, 7.793, 6.903], [7.404, 4.119, 3.237], [2.491, 10.851, 10.126], [6.004, 7.288, 8.221], [5.77, 4.642, 9.792], [1.617, 4.042, 3.318], [8.148, 2.277, 6.022], [10.12, 5.69, 4.446], [4.754, 3.91, 1.747], [2.033, 1.839, 1.269], [2.328, 1.249, 4.221], [0.094, 8.166, 3.201], [7.716, 0.916, 9.11], [5.417, 2.155, 7.945]]}}, "structure_relaxed_by_dft": {"cubic_cell_side_angstrom": 10.949, "positions_angstrom": {"Ge": [[5.591, 0.37, 0.831], [9.067, 0.613, 5.058], [1.33, 8.616, 6.794], [10.345, 9.699, 2.7], [6.827, 7.516, 2.888]], "In": [[6.798, 7.778, 6.225], [0.968, 4.877, 5.143], [9.785, 7.699, 4.941], [1.341, 6.144, 0.445], [1.731, 3.897, 8.191], [2.695, 0.19, 2.392], [0.688, 2.211, 3.018], [4.137, 6.147, 9.542], [3.789, 2.215, 5.451], [0.904, 1.277, 10.105], [7.978, 2.377, 2.163], [7.163, 5.534, 8.461], [6.14, 10.777, 3.888], [2.145, 7.823, 3.766], [8.905, 0.124, 10.67], [6.666, 0.661, 7.133], [4.212, 7.995, 1.264], [3.55, 4.93, 3.102], [6.676, 2.67, 9.587], [6.238, 5.185, 0.993], [4.331, 5.723, 6.158], [9.275, 5.081, 2.742], [3.459, 3.06, 0.35], [9.272, 7.64, 0.219], [9.595, 9.573, 8.031], [9.617, 2.818, 7.283], [4.142, 9.446, 6.53], [1.553, 9.023, 9.833], [6.193, 8.792, 9.606], [6.701, 3.582, 5.114], [3.923, 0.823, 8.837], [10.347, 6.282, 8.035], [1.245, 0.953, 6.235], [9.627, 4.11, 10.489]], "O": [[5.391, 6.503, 2.647], [0.355, 7.958, 0.24], [0.304, 10.083, 6.727], [2.621, 2.464, 9.421], [10.27, 5.535, 0.983], [0.369, 1.934, 8.006], [2.705, 8.691, 7.909], [7.667, 3.663, 0.461], [5.146, 9.785, 0.174], [10.666, 10.473, 9.676], [3.25, 0.55, 6.802], [5.009, 1.635, 10.674], [2.989, 7.639, 10.495], [0.49, 0.064, 2.393], [6.558, 5.275, 6.443], [5.638, 7.067, 10.919], [8.26, 9.095, 9.77], [10.768, 4.568, 6.915], [2.073, 3.193, 6.198], [4.831, 7.632, 5.623], [7.971, 0.869, 3.674], [7.737, 7.375, 4.368], [5.306, 10.194, 8.267], [8.822, 6.242, 9.568], [10.555, 1.58, 5.035], [7.295, 0.757, 1.007], [9.859, 3.062, 2.526], [2.883, 4.931, 10.743], [0.24, 8.119, 8.379], [8.384, 3.761, 8.672], [9.558, 9.898, 4.319], [5.714, 1.549, 5.125], [6.264, 9.125, 2.6], [9.204, 9.541, 1.383], [0.589, 7.178, 6.041], [8.599, 10.82, 6.616], [6.161, 9.887, 5.769], [10.04, 2.039, 10.809], [4.843, 0.674, 2.392], [0.416, 4.98, 9.49], [3.225, 5.393, 7.845], [2.648, 6.582, 2.107], [4.627, 4.084, 4.822], [2.347, 9.153, 5.344], [2.704, 6.038, 4.79], [7.927, 6.693, 1.706], [3.184, 9.208, 2.563], [8.829, 7.767, 6.906], [7.38, 4.128, 3.214], [2.5, 10.828, 10.131], [5.958, 7.268, 8.198], [5.75, 4.633, 9.774], [1.608, 4.039, 3.31], [8.139, 2.277, 5.984], [10.086, 5.674, 4.46], [4.748, 3.888, 1.747], [2.016, 1.847, 1.254], [2.33, 1.239, 4.2], [0.09, 8.137, 3.198], [7.718, 0.922, 9.079], [5.406, 2.16, 7.917]]}}, "run_times": ["melt and quench on the learned potential PET-MAD-S 1.6, 5 runs (100 atoms): 2,485 to 4,336 s each on 16 vCPUs (AMD EPYC, Intel Xeon).", "r²SCAN response to a field in our DFT code, 4 runs (100 atoms): 27 to 30 s each on one H100."]}